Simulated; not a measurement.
{"reaction": "Cu(nacnac)(NMe3) → Cu(nacnac) + NMe3", "what": "Loss of NMe3 from (N,N'-dimethyl-2,4-pentanediiminato)(trimethylamine)copper as a neutral molecule, in the gas", "ligands": {"nacnac": "N,N'-dimethyl-2,4-pentanediiminato", "NMe3": "trimethylamine"}, "about": "Each species is calculated as one uncharged molecule in vacuum, in its lowest form found, whatever its form in a real solid, liquid or vapour. Molecules are chosen to fill series, and some have never been made.", "series": ["Loss of L from Cu(nacnac)L as a neutral molecule, in the gas", "Loss of NMe3 from Cu(NMe3)Z as a neutral molecule, in the gas"], "method": {"program": "The DFT code, in Gaussian basis sets, with all electrons and scalar relativity (X2C).", "structures": "Shapes, conformers and spins were searched with the learned potential OrbMol-v2. The lowest few of each spin were then relaxed in PBE0-D3(BJ), which also gave the harmonic vibrations. That used x2c-TZVPPall on C and H, and the energies' basis on other atoms.", "energies": "Single points on those structures, each with a search for lower electronic states, in x2c-TZVPPall (quadruple zeta from K on) with added diffuse functions, and with no counterpoise correction. Open shells are unrestricted, and so is a singlet where that lowers it. Each species has the spin that is lowest in ωB97M-V, which is the main method. ωB97M(2) is a double hybrid. Its second-order term can fail badly for a partly filled d shell, above all in the first row.", "CCSD(T)": "On restricted Hartree–Fock orbitals, in x2c-TZVPPall, plus MP2's change on going to x2c-QZVPPall with added diffuse functions. Hf to Hg instead have cc-pwCVTZ-PP and cc-pwCVQZ-PP, with core potentials. The valence is correlated, with any shells just under it, and the rest is frozen. It isn't extrapolated to a complete basis.", "thermal_terms": "An ideal gas at 1 bar, of rigid rotors with PBE0-D3(BJ)'s unscaled harmonic vibrations. The entropy of modes under about 100 cm⁻¹ is damped by Grimme's formula. Only one conformer counts, so entropies and free energies of floppy molecules are rough. All the methods share these terms, and the spin–orbit shift.", "charges_and_bond_orders": "Intrinsic charges and spin populations come from the DFT code's own form of intrinsic atomic orbitals, and bond orders are Wiberg–Mayer indices in similar orbitals.", "spin_orbit_coupling": "Only degenerate radicals' first-order lowering is counted, from their PBE0 orbitals, or for a free atom from the DFT code's built-in PBE atom."}, "check_against_measurements": "On 25 measured binding enthalpies of neutral ligands (mostly CO on transition metals, and amines and ethers on group 13), ωB97M-V is off by a mean of 13 kJ/mol (12%), and misses the marks that were set beforehand. Its changes between like molecules are 52% off, and 23 of the 27 clear ones have the right sign. The other methods' mean errors are PBE0-D3(BJ) 14% (a miss), r²SCAN-D4 17% (a miss), ωB97M(2) 27% (a miss), CCSD(T) 9.9% on 18. CCSD(T)'s leaves out 2 cases with a free Cu atom or opposed spins, withheld by a rule made after this check showed that such values can be far off.", "check_of_the_search": "Of 139 random reactions that were searched again, with 2.5 times the effort and other random starts, 0 of 263 species and 2 of 32 saddles came out over 4 kJ/mol lower. The largest fall in a barrier was 41 kJ/mol (13%). The reaction enthalpies moved by a mean of 0.1 kJ/mol (0.04%). That leaves out 1 whose repeat hadn't ended.", "products_less_reactants": {"enthalpy_at_298_K_kJ_per_mol": {"ωB97M-V": 78.8, "PBE0-D3(BJ)": 75.1, "r²SCAN-D4": 81.4, "ωB97M(2)": 85.5, "CCSD(T)": 86.6}, "agreement": "The 5 values agree on its sign. They span 12 kJ/mol, or 15% of ωB97M-V's.", "its_parts_kJ_per_mol": {"ωB97M-V electronic energy": 85.1, "spin–orbit shift": 0.0, "PBE0-D3(BJ) zero-point energy": -4.9, "heating to 298 K": -1.3}, "PBE0-D3(BJ)_entropy_at_298_K_J_per_mol_K": 158, "ωB97M-V_Gibbs_energy_at_1_bar_kJ_per_mol": {"298 K": 32, "500 K": -3, "700 K": -37}, "D3(BJ)_dispersion's_part_of_PBE0's_value_kJ_per_mol": 20.8}, "the_broken_bond_in_PBE0-D3(BJ)": {"ligand": "NMe3", "distances_Å": {"Cu–N": 2.047}, "bond_order": 0.21, "relaxed_force_constant_N_per_m": 86, "ligand's_intrinsic_charge_e": 0.09, "ligand's_Bader_charge_e": 0.08, "electronic_energy_to_part_the_unrelaxed_fragments_kJ_per_mol": 106, "their_relaxation_afterwards_kJ_per_mol": {"the rest": -22, "the ligand": -2}}, "ceilings_on_the_rate": {"method": "A rough ceiling, as no path was searched: the equilibrium constant, times the rate at which the two products would rejoin if every collision of hard spheres 5 Å across did so, and at most kT/h. A barrier to rejoining, a change of spin or the need to line up makes the real rate lower, perhaps by powers of ten. It's the forward rate alone, in the high-pressure limit, so a small molecule at a reactor's pressure can be far slower, and a surface far faster. The rates aren't checked against measurements, and an error of 10 kJ/mol changes one 8-fold at 300 °C. The methods share their entropies, whose error can be tenfold too, and isn't in the spread.", "200 °C": {"log10_of_the_rate_per_s": {"ωB97M-V": 9.6, "PBE0-D3(BJ)": 10.0, "r²SCAN-D4": 9.3, "ωB97M(2)": 8.8, "CCSD(T)": 8.7}, "spread_across_methods_in_powers_of_ten": 1.3, "in_ωB97M-V": {"set_by": "the products' parting", "ΔH_kJ_per_mol": 76, "log10_of_the_prefactor_of_exp(−ΔH/RT)_per_s": 18.0}}, "300 °C": {"log10_of_the_rate_per_s": {"ωB97M-V": 11.1, "PBE0-D3(BJ)": 11.5, "r²SCAN-D4": 10.9, "ωB97M(2)": 10.5, "CCSD(T)": 10.4}, "spread_across_methods_in_powers_of_ten": 1.1, "in_ωB97M-V": {"set_by": "the products' parting", "ΔH_kJ_per_mol": 74, "log10_of_the_prefactor_of_exp(−ΔH/RT)_per_s": 17.9}}, "400 °C": {"log10_of_the_rate_per_s": {"ωB97M-V": 12.2, "PBE0-D3(BJ)": 12.5, "r²SCAN-D4": 12.0, "ωB97M(2)": 11.7, "CCSD(T)": 11.6}, "spread_across_methods_in_powers_of_ten": 0.9, "in_ωB97M-V": {"set_by": "the products' parting", "ΔH_kJ_per_mol": 73, "log10_of_the_prefactor_of_exp(−ΔH/RT)_per_s": 17.8}}}, "species": [{"species": "Cu(nacnac)(NMe3)", "name": "(N,N'-dimethyl-2,4-pentanediiminato)(trimethylamine)copper", "formula": "C10H22CuN3", "spin": "singlet", "starts_relaxed": {"by the learned potential": 48, "by DFT, until clearly higher": 1}, "in_PBE0-D3(BJ)": {"bonds_to_the_centre": [{"ligand": "nacnac", "count": 1, "binds": "by 2 of its 2 possible donor atoms", "distances_Å": {"Cu–N": [1.914, 1.939]}, "sum_of_those_bonds'_orders": 0.62, "ligand's_intrinsic_charge_e": -0.74}, {"ligand": "NMe3", "count": 1, "distances_Å": {"Cu–N": 2.047}, "bond_order": 0.21, "relaxed_force_constant_N_per_m": 86, "ligand's_intrinsic_charge_e": 0.09}], "angles_degrees": {"N–Cu–N": [104, 123, 133]}, "centre's_charge_e": {"intrinsic": 0.64, "Bader": 0.58}, "dipole_moment_D": 3.87, "highest_filled_level_eV": -4.51, "orbital_gap_eV": 4.16, "zero_point_energy_kJ_per_mol": 829.6, "entropy_at_298_K_J_per_mol_K": 568, "strongest_harmonic_infrared_bands_[cm⁻¹,km/mol]": [[1419, 197], [1541, 404], [1576, 268], [1607, 224], [2985, 450]], "atoms_Å": "Cu 0.000 0.000 0.000; C 1.065 2.256 3.418; C 1.067 1.405 2.174; N -0.080 1.099 1.595; C -1.292 1.605 2.195; C 2.332 0.993 1.720; C 2.708 0.209 0.616; C 4.188 -0.021 0.451; N 1.869 -0.323 -0.257; C 2.425 -1.106 -1.337; H 0.488 1.784 4.217; H 0.604 3.229 3.229; H 2.077 2.423 3.780; H -2.152 1.275 1.612; H -1.444 1.246 3.222; H -1.328 2.702 2.229; H 3.159 1.341 2.323; H 4.541 0.359 -0.511; H 4.426 -1.088 0.475; H 4.751 0.472 1.241; H 1.619 -1.471 -1.970; H 2.984 -1.982 -0.983; H 3.105 -0.528 -1.976; C -2.372 0.606 -1.499; N -1.662 -0.586 -1.041; C -2.523 -1.360 -0.150; C -1.304 -1.406 -2.196; H -2.645 1.223 -0.645; H -3.284 0.335 -2.052; H -1.723 1.188 -2.152; H -1.987 -2.241 0.201; H -3.440 -1.683 -0.667; H -2.797 -0.756 0.714; H -2.201 -1.720 -2.753; H -0.768 -2.294 -1.862; H -0.657 -0.837 -2.862"}}, {"species": "Cu(nacnac)", "name": "(N,N'-dimethyl-2,4-pentanediiminato)copper", "formula": "C7H13CuN2", "spin": "singlet", "spins_tried": ["singlet", "triplet"], "starts_relaxed": {"by the learned potential": 30, "by DFT, until clearly higher": 2}, "in_PBE0-D3(BJ)": {"bonds_to_the_centre": [{"ligand": "nacnac", "count": 1, "binds": "by 2 of its 2 possible donor atoms", "distances_Å": {"Cu–N": [1.844, 1.844]}, "sum_of_those_bonds'_orders": 0.78, "ligand's_intrinsic_charge_e": -0.63}], "angles_degrees": {"N–Cu–N": [121]}, "centre's_charge_e": {"intrinsic": 0.63, "Bader": 0.57}, "dipole_moment_D": 0.06, "highest_filled_level_eV": -5.25, "orbital_gap_eV": 4.65, "zero_point_energy_kJ_per_mol": 508.7, "entropy_at_298_K_J_per_mol_K": 439, "strongest_harmonic_infrared_bands_[cm⁻¹,km/mol]": [[1423, 343], [1466, 114], [1525, 462], [1578, 174], [3004, 186]], "atoms_Å": "Cu 0.000 0.000 0.000; C 2.322 -3.266 -0.296; C 1.649 -1.921 -0.370; N 0.532 -1.735 0.327; C 0.001 -2.812 1.128; C 2.284 -0.961 -1.193; C 2.008 0.382 -1.539; C 2.992 1.030 -2.477; N 0.975 1.101 -1.113; C 0.823 2.468 -1.553; H 3.222 -3.290 -0.906; H 2.598 -3.509 0.734; H 1.652 -4.058 -0.639; H -0.253 -3.693 0.528; H -0.909 -2.476 1.620; H 0.700 -3.136 1.908; H 3.182 -1.339 -1.662; H 3.786 0.341 -2.751; H 2.496 1.366 -3.391; H 3.444 1.914 -2.019; H 0.716 2.547 -2.641; H -0.072 2.892 -1.103; H 1.672 3.097 -1.261"}}, {"species": "NMe3", "name": "trimethylamine", "formula": "C3H9N", "smiles": "CN(C)C", "spin": "singlet"}], "run_times": ["search over shapes, conformers and spins, with the learned potential OrbMol-v2, 3 runs (13 to 36 atoms): 18 to 411 s each on 4 vCPUs (AMD EPYC, Intel Xeon).", "PBE0-D3(BJ) relaxations and vibrations, in the DFT code (36 atoms): 300 s on 16 vCPUs (AMD EPYC).", "single points in four functionals, with PBE0's charges and bond orders, in the DFT code (36 atoms): 328 s on 16 vCPUs (AMD EPYC).", "PBE0-D3(BJ) relaxations and vibrations, in the DFT code (23 atoms): 264 s on 8 vCPUs (AMD EPYC).", "single points in four functionals, with PBE0's charges and bond orders, in the DFT code (23 atoms): 168 s on 8 vCPUs (AMD EPYC).", "PBE0-D3(BJ) relaxations and vibrations, in the DFT code (13 atoms): 19 s on 4 vCPUs (AMD EPYC).", "single points in four functionals, with PBE0's charges and bond orders, in the DFT code (13 atoms): 40 s on 4 vCPUs (AMD EPYC).", "CCSD(T) in a triple-zeta basis, and MP2 in a quadruple-zeta one, in the DFT code, 2 runs (23 to 36 atoms): 33 to 89 s each on one H200.", "CCSD(T) in a triple-zeta basis, and MP2 in a quadruple-zeta one, in the DFT code (13 atoms): 22 s on 8 vCPUs (AMD EPYC).", "PBE0-D3(BJ) single points of the two unrelaxed fragments, in the DFT code (23 atoms): 46 s on 8 vCPUs (AMD EPYC)."]}